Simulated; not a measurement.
{"series": "Sn_W in monolayer WS₂", "what_changes": "the biaxial strain", "about": "These values are gathered from the members' own records, and the series may have further members that aren't given here. A pair of members is compared in the methods that have both. The methods disagree on it if two put it in opposite orders, each by more than any stated margin, and it's otherwise too close to tell if one is within that margin. Signs are counted likewise. A percentage is null where the mean size is within the margin. Agreement between methods doesn't show that they're right.", "quantities": [{"quantity": "the neutral defect's formation energy, with every element from its own phase, in eV", "methods_and_checks": ["Plane-wave DFT, of single defects or pairs in free-standing monolayers, in cells of 72 to 252 sites at Γ, with no spin–orbit coupling. Each charge's lowest shape and spin was searched for, and charged cells are corrected to a lone defect. HSE06, r²SCAN+rVV10 and rev-vdW-DF2 are relaxed on their own lattices. The screened hybrid, whose exact exchange follows the sheet's screening, is a single point on HSE06's structure. X_Y is X on a site of Y, v a vacancy, ad an adatom and i an interstitial. The levels missed their lab check, by about 15% of the gap against 12 that were measured on substrates, and ordered those no better than chance. HSE06's type of doping was right in 24 of 26 cases. No formation energy was checked against a measurement."], "members": [{"member": "-2%", "note": "At the charge 0, r²SCAN+rVV10 has another shape or spin than HSE06, and rev-vdW-DF2 starts from that.", "HSE06": 6.44, "r²SCAN+rVV10": 5.97, "rev-vdW-DF2": 6.01}, {"member": "0%", "note": "At the charge 0, r²SCAN+rVV10 has another shape or spin than HSE06, and rev-vdW-DF2 starts from that.", "HSE06": 5.74, "r²SCAN+rVV10": 5.31, "rev-vdW-DF2": 5.38}, {"member": "+2%", "HSE06": 4.99, "r²SCAN+rVV10": 4.6, "rev-vdW-DF2": 4.69}, {"member": "+4%", "HSE06": 4.19, "r²SCAN+rVV10": 3.82, "rev-vdW-DF2": 3.87}], "agreement": {"margin": 0.1, "all methods": {"on_each_member's_sign": {"agree": 4, "disagree": 0}, "on_each_pair's_order": {"agree": 6, "disagree": 0}}, "r²SCAN+rVV10 against HSE06": {"on_each_member's_sign": {"agree": 4, "disagree": 0}, "on_each_pair's_order": {"agree": 6, "disagree": 0}, "mean_difference": -0.415, "mean_absolute_difference_as_percent_of_the_mean_size": 7.8, "mean_absolute_difference_in_changes_between_members_as_percent_of_their_mean_size": 4.5}, "rev-vdW-DF2 against HSE06": {"on_each_member's_sign": {"agree": 4, "disagree": 0}, "on_each_pair's_order": {"agree": 6, "disagree": 0}, "mean_difference": -0.353, "mean_absolute_difference_as_percent_of_the_mean_size": 6.6, "mean_absolute_difference_in_changes_between_members_as_percent_of_their_mean_size": 5.7}}}, {"quantity": "the (+1/0) level, in eV above the middle of each method's own gap", "methods_and_checks": ["Plane-wave DFT, of single defects or pairs in free-standing monolayers, in cells of 72 to 252 sites at Γ, with no spin–orbit coupling. Each charge's lowest shape and spin was searched for, and charged cells are corrected to a lone defect. HSE06, r²SCAN+rVV10 and rev-vdW-DF2 are relaxed on their own lattices. The screened hybrid, whose exact exchange follows the sheet's screening, is a single point on HSE06's structure. X_Y is X on a site of Y, v a vacancy, ad an adatom and i an interstitial. The levels missed their lab check, by about 15% of the gap against 12 that were measured on substrates, and ordered those no better than chance. HSE06's type of doping was right in 24 of 26 cases. No formation energy was checked against a measurement."], "members": [{"member": "-2%", "note": "HSE06's gap is 2.55 eV. At the charge 0, r²SCAN+rVV10 has another shape or spin than HSE06, and rev-vdW-DF2 starts from that.", "HSE06": -0.98, "screened hybrid": -0.95, "r²SCAN+rVV10": -0.92, "rev-vdW-DF2": -0.91}, {"member": "0%", "note": "HSE06's gap is 2.36 eV. At the charge 0, r²SCAN+rVV10 has another shape or spin than HSE06, and rev-vdW-DF2 starts from that.", "HSE06": -0.87, "screened hybrid": -0.85, "r²SCAN+rVV10": -0.84, "rev-vdW-DF2": -0.88}, {"member": "+2%", "note": "HSE06's gap is 1.87 eV.", "HSE06": -0.79, "screened hybrid": -0.78, "r²SCAN+rVV10": -0.8, "rev-vdW-DF2": -0.82}, {"member": "+4%", "note": "HSE06's gap is 1.38 eV.", "HSE06": -0.78, "screened hybrid": -0.76, "r²SCAN+rVV10": -0.78, "rev-vdW-DF2": -0.84}], "agreement": {"margin": 0.1, "all methods": {"on_each_member's_sign": {"agree": 4, "disagree": 0}, "on_each_pair's_order": {"agree": 0, "disagree": 0, "too_close_to_tell": 6}}, "screened hybrid against HSE06": {"on_each_member's_sign": {"agree": 4, "disagree": 0}, "on_each_pair's_order": {"agree": 2, "disagree": 0, "too_close_to_tell": 4}, "mean_difference": 0.02, "mean_absolute_difference_as_percent_of_the_mean_size": 2.3, "mean_absolute_difference_in_changes_between_members_as_percent_of_their_mean_size": 8.8}, "r²SCAN+rVV10 against HSE06": {"on_each_member's_sign": {"agree": 4, "disagree": 0}, "on_each_pair's_order": {"agree": 2, "disagree": 0, "too_close_to_tell": 4}, "mean_difference": 0.02, "mean_absolute_difference_as_percent_of_the_mean_size": 2.9, "mean_absolute_difference_in_changes_between_members_as_percent_of_their_mean_size": 35.3}, "rev-vdW-DF2 against HSE06": {"on_each_member's_sign": {"agree": 4, "disagree": 0}, "on_each_pair's_order": {"agree": 0, "disagree": 0, "too_close_to_tell": 6}, "mean_difference": -0.0075, "mean_absolute_difference_as_percent_of_the_mean_size": 5.0, "mean_absolute_difference_in_changes_between_members_as_percent_of_their_mean_size": 60.3}}}, {"quantity": "the (0/-1) level, in eV above the middle of each method's own gap", "methods_and_checks": ["Plane-wave DFT, of single defects or pairs in free-standing monolayers, in cells of 72 to 252 sites at Γ, with no spin–orbit coupling. Each charge's lowest shape and spin was searched for, and charged cells are corrected to a lone defect. HSE06, r²SCAN+rVV10 and rev-vdW-DF2 are relaxed on their own lattices. The screened hybrid, whose exact exchange follows the sheet's screening, is a single point on HSE06's structure. X_Y is X on a site of Y, v a vacancy, ad an adatom and i an interstitial. The levels missed their lab check, by about 15% of the gap against 12 that were measured on substrates, and ordered those no better than chance. HSE06's type of doping was right in 24 of 26 cases. No formation energy was checked against a measurement."], "members": [{"member": "-2%", "note": "HSE06's gap is 2.55 eV. At the charge 0, r²SCAN+rVV10 has another shape or spin than HSE06, and rev-vdW-DF2 starts from that.", "HSE06": -0.01, "screened hybrid": 0.01, "r²SCAN+rVV10": 0.03, "rev-vdW-DF2": 0.02}, {"member": "0%", "note": "HSE06's gap is 2.36 eV. At the charge 0, r²SCAN+rVV10 has another shape or spin than HSE06, and rev-vdW-DF2 starts from that.", "HSE06": 0.07, "screened hybrid": 0.09, "r²SCAN+rVV10": 0.09, "rev-vdW-DF2": 0.02}, {"member": "+2%", "note": "HSE06's gap is 1.87 eV.", "HSE06": 0.09, "screened hybrid": 0.1, "r²SCAN+rVV10": 0.07, "rev-vdW-DF2": 0.04}, {"member": "+4%", "note": "HSE06's gap is 1.38 eV.", "HSE06": 0.06, "screened hybrid": 0.07, "r²SCAN+rVV10": 0.03, "rev-vdW-DF2": 0.01}], "agreement": {"margin": 0.1, "all methods": {"on_each_member's_sign": {"agree": 0, "disagree": 0, "too_close_to_tell": 4}, "on_each_pair's_order": {"agree": 0, "disagree": 0, "too_close_to_tell": 6}}, "screened hybrid against HSE06": {"on_each_member's_sign": {"agree": 0, "disagree": 0, "too_close_to_tell": 4}, "on_each_pair's_order": {"agree": 0, "disagree": 0, "too_close_to_tell": 6}, "mean_difference": 0.015, "mean_absolute_difference_as_percent_of_the_mean_size": null, "mean_absolute_difference_in_changes_between_members_as_percent_of_their_mean_size": null}, "r²SCAN+rVV10 against HSE06": {"on_each_member's_sign": {"agree": 0, "disagree": 0, "too_close_to_tell": 4}, "on_each_pair's_order": {"agree": 0, "disagree": 0, "too_close_to_tell": 6}, "mean_difference": 0.0025, "mean_absolute_difference_as_percent_of_the_mean_size": null, "mean_absolute_difference_in_changes_between_members_as_percent_of_their_mean_size": null}, "rev-vdW-DF2 against HSE06": {"on_each_member's_sign": {"agree": 0, "disagree": 0, "too_close_to_tell": 4}, "on_each_pair's_order": {"agree": 0, "disagree": 0, "too_close_to_tell": 6}, "mean_difference": -0.03, "mean_absolute_difference_as_percent_of_the_mean_size": null, "mean_absolute_difference_in_changes_between_members_as_percent_of_their_mean_size": null}}}]}